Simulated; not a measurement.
{"formula": "HfZrMnRh", "space_group": "F-43m", "property": "relaxed structure and formation energy", "method": {"name": "r²SCAN", "program": "dft", "known_error": "On alloys and other crystals with few anions or none in our tests, it missed measured formation enthalpies by 0.05 eV per atom and volumes by 1.5% on average. Its competing phases and elements may have used any of our builds. Put on one zero, their energies agreed within 0.13 meV per atom in nine of ten, but about one magnetic run in fifty ended in another state."}, "notes": ["A learned potential took the relaxation's first steps, and DFT finished it. No distortion of lower symmetry was looked for, except any that an order of spins or orbitals brings, so the crystal may be unstable against one.", "The values with spin–orbit coupling rest on a further run, with no atom moved. All the others leave it out.", "The hull is built from a list of measured and predicted phases of these elements, in the same method. Most of those were relaxed by a learned potential and then loosely by DFT, which in a few left the potential's cell as it was.", "In our tests the cohesive energies of 22 transition metals missed by 0.4 eV per atom on average, and a compound carries its elements' errors in proportion.", "The states at the Fermi level are averaged over about 0.1 eV.", "Our list of phases has no other structure of this formula, so none was compared."], "values": {"formation_energy_eV_per_atom": -0.425, "energy_above_hull_meV_per_atom": 113, "cohesive_energy_eV_per_atom": 5.61, "band_gap_eV": 0.0, "states_at_fermi_level_per_eV_per_atom": 0.3, "unenhanced_sommerfeld_coefficient_mJ_per_K2_per_mol_of_atoms": 0.71, "density_g_per_cm3": 10.69, "volume_Å3_per_atom": 16.6, "magnetic_order": "none", "formation_energy_with_spin_orbit_eV_per_atom": -0.431, "band_gap_with_spin_orbit_eV": 0.0, "states_at_fermi_level_with_spin_orbit_per_eV_per_atom": 0.3, "dimensions_of_bonding": 3, "is_polar": false, "nearest_neighbours_Å": {"Hf–Mn": 2.78, "Hf–Rh": 2.78, "Zr–Mn": 2.78}, "neighbours": {"Hf": "4 Mn at 2.78 Å, 4 Rh at 2.78 Å and 6 Zr at 3.21 Å", "Zr": "4 Mn at 2.78 Å, 4 Rh at 2.78 Å and 6 Hf at 3.21 Å", "Mn": "4 Hf at 2.78 Å, 4 Zr at 2.78 Å and 6 Rh at 3.21 Å", "Rh": "4 Hf at 2.78 Å, 4 Zr at 2.78 Å and 6 Mn at 3.21 Å"}, "lowest_mixture_of_other_formulas": [{"formula": "ZrMn2", "space_group": "P6_3/mmc", "share_of_atoms": 0.375, "formation_energy_eV_per_atom": -0.171, "structure_is_from": "the Materials Project"}, {"formula": "HfRh", "space_group": "Cmcm", "share_of_atoms": 0.333, "formation_energy_eV_per_atom": -0.946, "structure_is_by_analogy": true}, {"formula": "HfZrRh2", "space_group": "Cmcm", "share_of_atoms": 0.167, "formation_energy_eV_per_atom": -0.929, "structure_is_from": "OQMD"}, {"formula": "HfZr2", "space_group": "P6/mmm", "share_of_atoms": 0.125, "formation_energy_eV_per_atom": -0.03, "structure_is_from": "OQMD"}], "energy_above_that_mixture_meV_per_atom": 113}, "structure": {"cell": {"a": 6.428}, "sites": [["Hf", "4a", 0, 0, 0], ["Zr", "4b", 0.5, 0.5, 0.5], ["Mn", "4c", 0.25, 0.25, 0.25], ["Rh", "4d", 0.75, 0.75, 0.75]], "relaxed_in": "r²SCAN", "before_relaxation": {"source": "a calculated one from the Alexandria database", "space_group": "F-43m", "cell": {"a": 6.458}, "sites": [["Hf", "4a", 0, 0, 0], ["Zr", "4b", 0.5, 0.5, 0.5], ["Mn", "4c", 0.25, 0.25, 0.25], ["Rh", "4d", 0.75, 0.75, 0.75]]}}, "notes_on_the_results": {"notes": ["The formation energy is relative to hcp Hf, ω-Zr (lower in r²SCAN than its usual form), antiferromagnetic δ-Mn (lower in r²SCAN than its usual form) and fcc Rh.", "This is the lowest state found from five collinear starts. With the two compared states relaxed and with the full k-points, this state lies 137 meV per Mn below parallel spins."]}, "run_times": {"relaxation_and_ground_state": ["The learned potential PET-OMat, first guess at the structure, which DFT may not use (4 atoms): 11 s on 4 vCPUs (AMD EPYC).", "r²SCAN single point, 10 runs: from 7 s (4 atoms, 8×8×8 k-mesh, light settings) to 70 s (16 atoms, 128 k-points, spin-polarised, light settings) on 4 vCPUs (Intel Xeon), summing to 4.2 min.", "r²SCAN relaxation, 3 runs (4 atoms): from 12 s (8×8×8 k-mesh, 4 steps) to 32 s (15×15×15 k-mesh, 4 steps) on 4 vCPUs (Intel Xeon), summing to 69 s.", "r²SCAN relaxation (4 atoms, 15×15×15 k-mesh, spin-polarised, 5 steps): 26 s on 16 vCPUs (Intel Xeon).", "r²SCAN single point, 2 runs (4 atoms, spin-polarised, light settings): 17 s (432 k-points) and 19 s (8×8×8 k-mesh) on 4 vCPUs (Intel Xeon).", "r²SCAN single point with band energies (4 atoms, 9×9×9 k-mesh, bands at 132 k-points): 13 s on 4 vCPUs (Intel Xeon).", "r²SCAN single point with density of states (4 atoms, 13×13×13 k-mesh): 22 s on 4 vCPUs (Intel Xeon).", "r²SCAN+SOC single point with density of states (4 atoms, 13×13×13 k-mesh): 17 s on 16 vCPUs (Intel Xeon).", "Together these used 39 vCPU-minutes."]}}